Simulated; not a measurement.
{"formula": "C8HKN4O2", "space_group": "P2_1/c", "property": "orbital make-up of the electronic states", "method": {"name": "r²SCAN+rVV10, with Löwdin's projections of the states", "program": "our DFT code", "known_error": "In our tests on 61 crystals, our DFT code and VASP agreed within 0.05 eV on a centre and 1 point on a share nine times in ten, but another choice of orbitals often changes a share by 10 to 60% of itself, and typically moves a centre by 0.1 eV, or by 0.3 for an early metal's d and 0.7 for a metal's p."}, "notes": ["Our DFT code projects the states on free atoms' orbitals, made orthogonal by Löwdin's method, and our own script averages over energy, so counts and shares are approximate.", "A shell's centre is the mean energy of the middle 80% of its filled states, over all its element's atoms, and its marks are the means around their 10% and 90% points. Its count includes its share of the bonds, so a formally empty shell has one too.", "Energies are from the valence-band top, and states are counted down to −12 eV, or −17 for K 3p. A shell may have gaps between its marks, so its centre is a mean and needn't be a level. Weight in a distant band can pull a mark far out, and the centre too.", "The shares of the highest filled and the lowest empty state are means over any states that are degenerate with them. Those within 0.3 eV can differ, since a flatter band nearby can outweigh that state.", "The rest of the states lies in shells that aren't named, such as most elements' outer s, or in no orbital, as between the atoms. Most metals' empty p shells aren't projected on, so their neighbours' counts and shares take in part of that weight.", "The remaining notes are on the crystal's structure and ground state.", "The gap in r²SCAN+rVV10 is typically 20 to 30% too narrow, by our tests."], "caution": "Some of these results are doubtful; see the notes after them.", "values": {"filled_shells": {"K 3p": {"electrons_per_atom": 6.0, "centre_eV": -11.84, "lower_mark_eV": -11.9, "upper_mark_eV": -11.7}, "C 2p": {"electrons_per_atom": 2.3, "centre_eV": -5.74, "lower_mark_eV": -10.4, "upper_mark_eV": -1.9}, "O 2p": {"electrons_per_atom": 4.6, "centre_eV": -4.08, "lower_mark_eV": -7.3, "upper_mark_eV": -1.5}, "N 2p": {"electrons_per_atom": 3.6, "centre_eV": -4.0, "lower_mark_eV": -8.6, "upper_mark_eV": -1.8}, "H 1s": {"electrons_per_atom": 0.5, "centre_eV": -8.75, "lower_mark_eV": -11.5, "upper_mark_eV": -6.1}}, "shares_within_0.3_eV_of_the_valence_band_top_percent": {"C 2p": 55, "N 2p": 36, "O 2p": 8, "the rest": 1}, "shares_within_0.3_eV_of_the_conduction_band_bottom_percent": {"C 2p": 59, "O 2p": 22, "N 2p": 16, "the rest": 2}, "shares_of_the_highest_filled_state_percent": {"C 2p": 54, "N 2p": 33, "O 2p": 11, "the rest": 1}, "shares_of_the_lowest_empty_state_percent": {"C 2p": 59, "O 2p": 23, "N 2p": 15, "the rest": 2}}, "structure": {"cell": {"a": 4.007, "b": 9.324, "c": 21.457, "beta": 95.96}, "sites": [["K", "4e", 0.1535, 0.1122, 0.402], ["C", "4e", 0.1754, 0.1232, 0.2211], ["C", "4e", 0.2693, 0.5164, 0.4387], ["C", "4e", 0.3194, 0.1986, 0.6552], ["C", "4e", 0.3323, 0.7319, 0.9609], ["C", "4e", 0.3456, 0.0558, 0.172], ["C", "4e", 0.3756, 0.5926, 0.6676], ["C", "4e", 0.3915, 0.6512, 0.4219], ["C", "4e", 0.4387, 0.1609, 0.1311], ["O", "4e", 0.0581, 0.0664, 0.2651], ["O", "4e", 0.3568, 0.0807, 0.6326], ["N", "4e", 0.1622, 0.2294, 0.7072], ["N", "4e", 0.17, 0.0967, 0.9494], ["N", "4e", 0.2728, 0.6422, 0.9956], ["N", "4e", 0.3928, 0.7166, 0.6639], ["H", "4e", 0.0652, 0.1511, 0.7331]], "relaxed_in": "r²SCAN+rVV10", "starting_structure": "a calculated one from the Materials Cloud three-dimensional crystals database, as copied in the data set Massive Atomic Diversity"}, "ground_state": {"method": "r²SCAN+rVV10", "program": "our DFT code", "energy_above_hull_meV_per_atom": 300, "magnetic_order": "none"}, "notes_on_the_results": {"notes": ["What a shell has below the lowest energy that is counted, as in the 2s bands of N, O and F, is left out, so its count can be short. That limit may run through a band here, so the marks and centres of C 2p and H 1s may depend on it.", "The highest energy at which K 3p holds most of the states is −11.74 eV, and the next band begins 0.10 eV above that."]}, "run_times": {"this_property": ["Our DFT code, r²SCAN+rVV10 single point with density of states (64 atoms, 63 k-points, 252-point k-mesh for the density of states): 5.0 min on 16 vCPUs (Intel Xeon)."]}}